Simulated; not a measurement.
{"formula": "Tl4Dy3ErS8", "space_group": "R-3m", "property": "relaxed structure and formation energy", "method": {"name": "r²SCAN+rVV10", "program": "our DFT code"}, "notes": ["A learned potential took the relaxation's first steps, and DFT finished it. No distortion of lower symmetry was looked for, except any that an order of spins or orbitals brings, so the crystal may be unstable against one.", "The values with spin–orbit coupling rest on a further run, with no atom moved. All the others leave it out. In our tests on six compounds, our DFT code and VASP differed by 0.01 eV per atom on average in the coupling's effect on the formation energy.", "The hull is built from a list of measured and predicted phases of these elements, in the same method. Most of those were relaxed by a learned potential and then loosely by DFT, which in a few left the potential's cell as it was.", "A label such as Tl1 counts that element's sites, in the structure's order.", "Our list of phases has no other structure of this formula, so none was compared.", "Dy and Er are calculated as trivalent, with their 4f electrons held in the core, so those moments and levels are left out. Their PAW files are pslibrary's, regenerated with an added f projector that was set by agreement with VASP.", "Holding 4f in the core leaves false steps in formation energy from one lanthanide to the next. The energy above the hull mostly cancels these steps. A frozen 4f shell overstates the lanthanides' contraction. In our r²SCAN tests against measured cells, insulators' volumes were typically 2% too large with Pr or Nd and 1 to 2% too small with Dy to Tm, against 0.5% too large with Y, La or Lu.", "The gap in r²SCAN+rVV10 is typically 20 to 30% too narrow, by our tests.", "With spin–orbit coupling a gap in r²SCAN+rVV10 is usually too narrow, so it needn't be nearer the real one than the gap without.", "Its values with spin–orbit coupling are our DFT code's without it, plus the changes that VASP finds in r²SCAN, since our DFT code can't add it with our PAW files that hold 4f electrons in the core."], "caution": "Some of these results are doubtful; see the notes after them.", "structure": {"cell": {"a": 7.948, "c": 22.38}, "sites": [["Tl", "3a", 0, 0, 0], ["Tl", "9e", 0.5, 0, 0], ["Dy", "9d", 0.5, 0, 0.5], ["Er", "3b", 0, 0, 0.5], ["S", "6c", 0, 0, 0.2334], ["S", "18h", 0.1656, 0.8344, 0.5664]], "relaxed_in": "r²SCAN+rVV10", "before_relaxation": {"source": "a calculated one from the Alexandria database", "space_group": "R-3m", "cell": {"a": 8.045, "c": 22.566}, "sites": [["Tl", "3a", 0, 0, 0], ["Tl", "9e", 0.5, 0, 0], ["Dy", "9d", 0.5, 0, 0.5], ["Er", "3b", 0, 0, 0.5], ["S", "6c", 0, 0, 0.2326], ["S", "18h", 0.1657, 0.8343, 0.5657]]}}, "values": {"formation_energy_eV_per_atom": -1.739, "energy_above_hull_meV_per_atom": 0, "band_gap_eV": 1.67, "density_g_per_cm3": 7.03, "volume_Å3_per_atom": 25.51, "magnetic_order_without_4f_moments": "none", "formation_energy_with_spin_orbit_eV_per_atom": -1.703, "band_gap_with_spin_orbit_eV": 1.54, "dimensions_of_bonding": 3, "is_polar": false, "nearest_neighbours_Å": {"Er–S": 2.72, "Dy–S": 2.74, "Tl–S": 3.2}, "neighbours": {"Tl1": "6 S at 3.22 Å [TlS₆ octahedron, angles 77 to 103°]", "Tl2": "6 S at 3.20 Å [TlS₆ octahedron, angles 76 to 104°]", "Dy": "6 S at 2.74 Å [DyS₆ octahedron, angles 86 to 94°]", "Er": "6 S at 2.72 Å [ErS₆ octahedron, angles 87 to 93°]", "S1": "3 Dy at 2.74 Å and 3 Tl at 3.20 Å", "S2": "1 Er at 2.72 Å, 2 Dy at 2.74 Å and 3 Tl (2 at 3.20 and 1 at 3.22 Å)"}, "shortest_distances_of_other_pairs_Å": {"Tl–Tl": 3.97, "Dy–Dy": 3.97, "Dy–Er": 3.97}, "lowest_mixture_of_other_formulas": [{"formula": "TlDyS2", "space_group": "R-3m", "share_of_atoms": 0.75, "formation_energy_eV_per_atom": -1.739, "structure_is_from": "the Materials Project"}, {"formula": "TlErS2", "space_group": "R-3m", "share_of_atoms": 0.25, "formation_energy_eV_per_atom": -1.74, "structure_is_from": "the Materials Project"}], "energy_above_that_mixture_meV_per_atom": 0}, "notes_on_the_results": {"notes": ["Through its 6 S, Tl1 shares edges with 6 Tl and 6 Dy, and corners with 6 Er. Through its 6 S, Tl2 shares edges with 6 Tl, 4 Dy and 2 Er, and corners with 6 Dy. Through its 6 S, Dy shares edges with 6 Tl, 4 Dy and 2 Er, and corners with 6 Tl. Through its 6 S, Er shares edges with 6 Tl and 6 Dy, and corners with 6 Tl.", "The formation energy is relative to hcp Tl, hcp Dy (taken without spin, though weak 5d moments would lower that metal by about 20 meV per atom in r²SCAN with 4f frozen), hcp Er (taken without spin, though weak 5d moments would lower that metal by about 20 meV per atom in r²SCAN with 4f frozen) and orthorhombic S₈.", "No moments survive from a start with parallel spins.", "Whether the band gap is direct is left open, since the calculated cell is nearly 4 copies of a smaller one, whose bands it folds together.", "In VASP's r²SCAN, the gap with spin–orbit coupling is 1.59 eV, against 1.72 eV without it. Its band edges weren't searched for again with spin–orbit coupling, so its gap with that may be too wide."], "on_the_method": {"known_error": "On compounds with a large volume per atom in our tests, it missed measured formation enthalpies by 0.06 eV per atom and volumes by 1.7% on average. Its competing phases and elements may have used any of our builds. Put on one zero, their energies agreed within 0.13 meV per atom in nine of ten, but about one magnetic run in fifty ended in another state."}}, "run_times": {"relaxation_and_ground_state": ["The learned potential PET-OMat, first guess at the structure, which DFT may not use (16 atoms): 8 s on 4 vCPUs (Intel Xeon).", "Our DFT code, r²SCAN+rVV10 single point (16 atoms, 25 k-points, spin-polarised): 35 s on 4 vCPUs (Intel Xeon).", "Our DFT code, r²SCAN+rVV10 relaxation, 2 runs (16 atoms): 4 s (100 k-points, 2 steps) and 16 s (25 k-points, 5 steps) on 16 vCPUs.", "Our DFT code, r²SCAN+rVV10 single point with band energies (16 atoms, 25 k-points, bands at 38 k-points): 8 s on 16 vCPUs (Intel Xeon).", "Our DFT code, r²SCAN+rVV10 single point with band energies (16 atoms, 25 k-points, bands at 6 k-points): 16 s on 4 vCPUs (Intel Xeon)."]}}